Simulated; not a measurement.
{"formula": "RbGe3NbO9", "space_group": "P-6c2", "property": "band gap under pressure", "method": {"name": "r²SCAN, from cells of slightly less and more volume with the shape and atoms relaxed, at 0 K", "program": "dft", "known_error": "In our tests of r²SCAN on nine mostly stiff crystals without moments, the gap's dE/d ln V was on average 1.0 eV from the measured one and its dE/dP 7 meV per GPa, though a soft crystal's error per GPa can be many times that."}, "notes": ["The remaining notes are on the crystal's structure and ground state.", "In a wide-gap oxide of Ti, V, Nb, Ta, Mo or W, the gap in r²SCAN is typically 0 to 15% below the measured edge of absorption, by our tests."], "values": {"gap_slope_with_pressure_meV_per_GPa": 46.5, "gap_slope_with_log_volume_eV": -3.14, "least_direct_gap_slope_with_log_volume_eV": -3.86, "hydrostatic_bulk_modulus_GPa": 67.5}, "structure": {"cell": {"a": 7.072, "c": 10.218}, "sites": [["Rb", "2a", 0, 0, 0], ["Ge", "6k", 0.4539, 0.0442, 0.25], ["Nb", "2c", "1/3", "2/3", 0], ["O", "6k", 0.4031, 0.2641, 0.25], ["O", "12l", 0.1059, 0.4359, 0.1105]], "relaxed_in": "r²SCAN", "starting_structure": "a measured one from the Crystallography Open Database"}, "ground_state": {"method": "r²SCAN", "program": "dft", "energy_above_hull_meV_per_atom": 10, "band_gap_eV": 3.98, "magnetic_order": "none"}, "notes_on_the_results": {"notes": ["With 2% less and more volume (steps of 0.02 in ln V), and the shape and atoms relaxed, the pressure changes by +1.42 and −1.28 GPa, which is a bulk modulus of 67.5 GPa. Each 1% of volume changes a by 0.43% and c by 0.14%.", "The r²SCAN gap changes by +62 meV when squeezed and by −64 meV when stretched, so dE/d ln V is −3.14 eV and dE/dP is 46.5 meV per GPa.", "The least direct gap changes by +74 meV when squeezed and by −80 meV when stretched, so its dE/d ln V is −3.86 eV and its dE/dP is 57.2 meV per GPa."]}, "run_times": {"this_property": ["r²SCAN relaxation in a fixed cell, 5 runs (28 atoms, 108 k-points): from 22 s (1 step) to 33 s (5 steps) on 16 vCPUs (AMD EPYC), summing to 2.2 min.", "r²SCAN single point with band energies, 3 runs (28 atoms, 48 k-points, bands at 25 k-points): 10 to 18 s each on 16 vCPUs (AMD EPYC), summing to 41 s.", "Together these used 47 vCPU-minutes."]}}